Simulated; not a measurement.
{"formula": "SnS2", "space_group": "P-3m1", "property": "an insulator's quasiparticle gap, as photoemission measures it", "method": {"name": "G₀W₀, starting from the crystal as relaxed in r²SCAN+rVV10", "program": "dft", "settings": {"start": "HSE06"}, "as_run": ["G₀W₀ from HSE06, by the DFT code, on the structure that r²SCAN+rVV10 relaxed in the DFT code, with the screening's full dependence on frequency and without spin–orbit coupling or phonons."], "by_quantity": ["band gap, least direct gap: G₀W₀ from HSE06"], "in_general": "One step of many-body perturbation theory corrects a starting functional's band edges for screened exchange and correlation. Excitons, phonons and spin–orbit coupling, which usually lower absorption edges, are left out. Started from r²SCAN it averaged 0.1 eV above 24 simple solids' measured gaps, and started from HSE06 0.3, scattering by 0.2. From r²SCAN, shallow filled d levels left gaps too narrow, by 1.4 eV in CuCl and 0.5 in ZnO, probably partly because our basis is incomplete. The DFT code calculates the quasiparticle levels. Our own scripts extrapolate them in plane waves and k-points, interpolate the corrections onto the crystal's denser bands, and for heavy atoms may estimate spin–orbit coupling from its effect in r²SCAN."}, "notes": ["G₀W₀ from HSE06, by the DFT code, on the structure that r²SCAN+rVV10 relaxed in the DFT code, with the screening's full dependence on frequency and without spin–orbit coupling or phonons."], "caution": "Some of these results are doubtful; see the notes after them.", "values": {"band_gap_by_G₀W₀_from_HSE06_in_eV": 2.78, "least_direct_gap_by_G₀W₀_from_HSE06_in_eV": 3.18, "excess_of_the_least_direct_gap_over_the_band_gap_by_G₀W₀_from_HSE06_in_eV": 0.4}, "structure": {"cell": {"a": 3.661, "c": 5.965}, "sites": [["Sn", "1a", 0, 0, 0], ["S", "2d", "1/3", "2/3", 0.2455]], "relaxed_in": "r²SCAN+rVV10", "starting_structure": "a measured one from the Crystallography Open Database"}, "notes_on_the_results": {"notes": ["Band gap by G₀W₀: 2.78 eV, indirect, from a point near k = (0.1, 0.1, 0) to a point near k = (0, 0.47, 0.31). The least direct gap is 3.18 eV, at a point near k = (0, 0.46, 0.24). Here k is in the reciprocal axes of the conventional cell.", "In HSE06, G₀W₀'s two edge states lie 2.32 eV apart. With bare exact exchange in place of HSE06's exchange and correlation they would lie 7.8 eV apart, so screening takes back 5.0 eV. The quasiparticles' weights Z are 0.77 at the top and 0.81 at the bottom.", "Convergence: 144 k-points, with the screening and the empty bands cut off at 100 eV, give an unconverged 2.68 eV. Extrapolating the mesh, from 64 and 144 points, changes that by +0.03 eV. Extrapolating the basis, by runs with harder PAW files and cutoffs of up to 400 eV on a coarser mesh, from r²SCAN, and by a remainder that is fitted to higher cutoffs in small cells, changes it by +0.08 eV. An edge lies between the mesh's points, where the correction is interpolated. The numerical error is about ±0.06 eV, mostly from the basis.", "Spin–orbit coupling changes r²SCAN's gap by under 0.02 eV."], "on_the_method": {"caveats": ["An edge lies between the mesh's points, where the correction is interpolated. The numerical error is about ±0.06 eV, mostly from the basis."], "uncertainty_of_the_calculation": {"band gap": "0.06 eV"}}}, "run_times": {"this_calculation": ["G₀W₀@HSE06 quasiparticle energies with their ground state, 2 runs (3 atoms, 170 bands, 100 eV screening cutoff): 43 s (4×4×4 k-mesh) and 1.7 min (144 k-points) on 4 vCPUs (Intel Xeon).", "G₀W₀@r²SCAN quasiparticle energies with their ground state, 4 runs (3 atoms, 9 k-points): from 3 s (170 bands, 100 eV screening cutoff) to 1.9 min (1,275 bands, 400 eV screening cutoff) on 4 vCPUs (AMD EPYC), summing to 2.5 min.", "r²SCAN+rVV10 single point with band energies (3 atoms, 196 k-points, bands at 28 k-points): 2 s on 4 vCPUs (AMD EPYC).", "r²SCAN single point, 2 runs (3 atoms): 1 s (196 k-points) and 3 s (700 k-points) on 4 vCPUs (Intel Xeon 6975P-C).", "r²SCAN single point with band energies, 4 runs (3 atoms, 196 k-points): from 1 s (bands at 5 k-points) to 3 s (bands at 127 k-points) on 4 vCPUs, summing to 8 s.", "r²SCAN+SOC single point with band energies (3 atoms, 196 k-points, with a search for the band edges over many further k-points): 32 s on 4 vCPUs (Intel Xeon 6975P-C).", "Together these used 23 vCPU-minutes."]}}